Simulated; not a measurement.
{"formula": "Na2PuSe3", "space_group": "C2/m", "property": "magnetic ground state among collinear orders", "method": {"name": "r²SCAN+rVV10", "program": "dft", "known_error": "On compounds of Ce, Yb and the actinides in our tests, it told rightly whether a magnet has a net moment or is an antiferromagnet in 29 of 41, and gave moments to 30 of 43 that have no magnetic order."}, "notes": ["The moments are spins alone, and a site's is that within a sphere whose radius is about 0.4 of its atom's shortest bond.", "A label such as Se1 counts that element's sites, in the structure's order.", "The values with spin–orbit coupling rest on a further run, with no atom moved and the spins started along c. All the others leave it out. A small change in an actinide's spin doesn't show that the coupling matters little.", "A partly filled 5f shell has several states in r²SCAN, and a calculation can end in one that is up to 0.1 eV per atom above the lowest, with another gap and another ranking of the magnetic orders.", "The moments on plutonium are the spins alone, without the orbital moment, which opposes the spin and is usually as large or larger. The real moments on plutonium, and their order, may be quite different, or they may vanish. With five 5f electrons plutonium's real moment is about 1 μB at most, and with six it is zero, so a larger spin here doesn't mean a larger real moment.", "r²SCAN puts the filled 5f levels of plutonium too high and the empty ones too low, so the real gap may be much wider than r²SCAN's.", "With spin–orbit coupling a gap in r²SCAN+rVV10 is usually too narrow, so it needn't be nearer the real one than the gap without."], "caution": "Some of these results are doubtful; see the notes after them.", "values": {"magnetic_order": "antiferromagnetic", "kind_of_order_is_decided_in_this_method": false, "net_moment_μB_per_formula_unit": 0.0, "site_moments_μB": {"Pu": [4.2, -4.2], "Se1": [0.09, -0.09], "Se2": [0.12, -0.12]}, "with_spin_orbit": {"sizes_of_spin_moments_μB": {"Pu": 3.98}}, "without_it_on_the_same_k_points": {"sizes_of_spin_moments_μB": {"Pu": 4.2}}, "list_of_orders": [{"order": "the ground state's order (spins opposed in none of the Pu–Pu pairs at 4.16 Å, none at 4.21 Å and 2/3 at 7.18 Å)", "energy_meV_per_magnetic_atom": -0.7}, {"order": "parallel spins", "energy_meV_per_magnetic_atom": 0}, {"order": "spins opposed in none of the Pu–Pu pairs at 4.16 Å, all at 4.21 Å and 2/3 at 7.18 Å", "energy_meV_per_magnetic_atom": 7.0}, {"order": "spins opposed in none of the Pu–Pu pairs at 4.16 Å, all at 4.21 Å and none at 7.18 Å", "energy_meV_per_magnetic_atom": 7.1}, {"order": "spins opposed in all of the Pu–Pu pairs at 4.16 Å, all at 4.21 Å and 1/3 at 7.18 Å", "energy_meV_per_magnetic_atom": 44}]}, "structure": {"cell": {"a": 7.183, "b": 12.602, "c": 7.195, "beta": 109.87}, "sites": [["Na", "2a", 0, 0, 0], ["Na", "2d", 0, 0.5, 0.5], ["Na", "4g", 0, 0.3403, 0], ["Pu", "4h", 0, 0.167, 0.5], ["Se", "4i", 0.226, 0, 0.7333], ["Se", "8j", 0.2461, 0.1767, 0.2671]], "relaxed_in": "r²SCAN+rVV10", "starting_structure": "a calculated one from the Alexandria database"}, "ground_state": {"method": "r²SCAN+rVV10", "program": "dft", "energy_above_hull_meV_per_atom": 0}, "notes_on_the_results": {"notes": ["By their coarse meshes of k-points, the list's energies can be several meV off.", "The magnetic order is undecided, since the lowest states are too close to rank with confidence. One of them has a net moment of 4.0 μB per formula unit, and the values are for another. Spins are parallel out to 4.21 Å, and opposed in 2/3 of the Pu–Pu pairs at 7.18 Å and in none at 7.25 Å. The spins form alternating (001) layers, 6.8 Å apart.", "This is the lowest state found from 13 collinear starts. The list's distances and energies, per Pu, are from rougher runs with fewer k-points, on the structure relaxed from parallel spins. With the full k-points, and relaxed only where that promised a gain, this state lies 0.6 meV per Pu below parallel spins. Relaxing this order promised next to no gain, so its structure is the one to which the parallel start relaxed. The gap depends on the order: in r²SCAN+rVV10 and on the same k-points, another state, with a net moment of 4.0 μB per formula unit, has a gap that is 0.08 eV narrower. The list leaves out further states, from +14.0 up.", "The ground state's band edges weren't searched for again with spin–orbit coupling, so its gap with that may be too wide."]}}